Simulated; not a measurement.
{"formula": "Cs3Fe2Cl9", "space_group": "P-3m1", "property": "refractive index and optical absorption", "method": {"name": "r²SCAN+U+rVV10 by independent particles, moved to HSE06's gap, without excitons, local fields, phonons or spin–orbit coupling", "program": "dft", "known_error": "We have no test on magnets, and in our tests on 54 other crystals with direct gaps over 1.2 eV, it missed the refractive index measured below the gap by 3% on average."}, "notes": ["In a magnet one shift for all transitions is crude, and those within an ion's own shell, which colour many such crystals, are missing.", "The onsets share the error of HSE06's gap. In our tests on 44 magnetic insulators of 3d metals, HSE06 missed the measured gap, mostly an edge of absorption, by 0.7 eV on average, and was usually too wide.", "The remaining notes are on the crystal's structure and ground state.", "A real form can lie above another if it is made at high pressure or temperature. DFT can also misrank two forms, as r²SCAN puts rutile above anatase, and hcp Co above bcc.", "In our tests on five chlorides and bromides, the gap in r²SCAN with a U was up to 1.5 eV too narrow.", "r²SCAN+U+rVV10 can choose the wrong magnetic order, or give one to a crystal that really has none."], "structure": {"cell": {"a": 7.1, "c": 8.819}, "sites": [["Cs", "1a", 0, 0, 0], ["Cs", "2d", "1/3", "2/3", 0.3394], ["Fe", "2d", "1/3", "2/3", 0.8194], ["Cl", "3e", 0.5, 0, 0], ["Cl", "6i", 0.1747, 0.8253, 0.684]], "relaxed_in": "r²SCAN+U+rVV10 (U = 2.5 eV on Fe)", "starting_structure": "a calculated one from the Materials Project"}, "values": {"refractive_index_at_long_wavelengths": 1.91, "electronic_permittivity": 3.63, "refractive_index_at_589_nm": 2.01, "refractive_index_at_589_nm_by_polarisation": {"across c": 2.02, "along c": 1.99}, "birefringence_at_long_wavelengths": 0.018, "birefringence_at_589_nm": 0.027, "abbe_number": 9.0, "onset_of_direct_absorption_at_1_per_μm_eV": 3.07, "onset_above_band_gap_eV": 0.0, "onset_of_direct_absorption_at_10_per_μm_eV": 3.29, "direct_absorption_at_589_nm_per_μm": 0, "efficiency_of_an_ideal_solar_cell_0.5_μm_thick_by_direct_absorption_percent": 3.7}, "ground_state": {"method": "r²SCAN+U+rVV10", "program": "dft", "energy_above_hull_meV_per_atom": 29, "magnetic_order": "antiferromagnetic"}, "notes_on_the_results": {"notes": ["Every transition is moved up by 0.76 eV, which makes the least direct gap 3.07 eV, as in HSE06. That is also its band gap.", "The transition across r²SCAN+U+rVV10's least direct gap, at A, is weak: its Kane energy 2|p|²/m is 0.06 eV, as a mean over polarisations (0.09 across c and 0.00 along c). That is summed over the 2 transitions within about 0.03 eV of the lowest. The first transition at that point whose mean Kane energy is 1 eV or more lies 2.58 eV higher.", "Some polarisation reaches 1 per μm at 3.07 eV, and at 3.20 eV all of them do, a spread of 0.13 eV. By axis, it is first reached at 3.07 eV across c and 3.20 eV along c.", "Up to 10 eV, the mean ε₂, smoothed, has peaks of 4.7 at 3.6 eV, 2.3 at 5.5 eV, 0.44 at 6.8 eV and 4.4 at 9.7 eV.", "Sunlight (AM1.5G) offers 1.5 mA/cm² above the band gap of 3.07 eV, of which a film 500 nm thick on a mirror, with no reflection at its front, absorbs 1.5. With only the radiative loss of a perfect absorber with that gap, a film's efficiency would be 3.7%.", "The remaining notes are on the crystal's structure and ground state.", "The crystal lies 29 meV per atom above another structure of this formula, a measured one (COD 4031468) in space group P6_3/mmc."]}, "run_times": {"this_property": ["HSE06 single point with band energies (14 atoms, 18 k-points, bands at 2 k-points, spin-polarised): 55 s on 16 vCPUs (AMD EPYC).", "r²SCAN+U+rVV10 single point with independent-particle optics, 2 runs (14 atoms, 135 k-points, spin-polarised): 46 s (1 k-point for the optics, 36 empty bands) and 6.7 min (79 empty bands) on 16 vCPUs (AMD EPYC).", "Together these used 2.2 vCPU-hours."]}}